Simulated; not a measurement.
{"formula": "LaAu4Si2", "space_group": "Cmmm", "property": "core-level shift in X-ray photoemission", "of": {"line": "La 3d", "reference": "fcc lanthanum, in space group 225"}, "method": {"name": "r²SCAN without spin–orbit coupling, with a core electron lifted to the Fermi level on one atom in a supercell of 42 atoms, and the valence electrons relaxed (ΔSCF). Our own script subtracts the reference crystal's result", "program": "VASP 6.6.1", "known_error": "We have set no line of La against a measurement, and it may miss by more than other elements' did. In our tests on 43 lines of metals it missed the measured shifts by 0.3 eV on average, and Pd's and Pt's in intermetallics were about 0.6 too high."}, "notes": ["A real line of La is often split, since a hole can change the filling of the f shell or couple to it, and this gives only one energy for it. The shell needn't screen the hole here as it does in the reference, which can itself shift the line by 1 eV or more. In our tests, a second code's shift was 0.7 eV lower than VASP's for La in LaN, and 1.2 for Ce in CeO₂.", "A positive shift is a higher binding energy than the reference's. The initial-state part is from the level's depth in the ground state, and the screening part is positive where the hole is screened less well than in the reference. Satellites, vibrations and surfaces are left out.", "The level's depth is from the crystal's own cell, and the screening part from two runs of the supercell with the same settings, with the hole and without. There the hole's atom is a species of its own, and the others may have softer PAW files.", "The reference was calculated at its structure as relaxed in r²SCAN."], "structure": {"cell": {"a": 4.422, "b": 13.626, "c": 4.437}, "sites": [["La", "2a", 0, 0, 0], ["Au", "4i", 0, 0.3246, 0], ["Au", "4j", 0, 0.1753, 0.5], ["Si", "4j", 0, 0.4111, 0.5]], "relaxed_in": "r²SCAN", "starting_structure": "a calculated one from the Alexandria database"}, "values": {"binding_energy_shift_eV": 0.26, "initial_state_part_eV": 0.05, "screening_part_eV": 0.21, "counted_from": "the Fermi level", "reference_counted_from": "the Fermi level"}, "ground_state": {"method": "r²SCAN", "program": "our DFT code", "energy_above_hull_meV_per_atom": 0, "magnetic_order": "none"}, "notes_on_the_results": {"notes": ["Only the shift is given, since we have no measured line of the reference to set a scale."]}, "run_times": {"this_property": ["VASP, r²SCAN ground state with its core levels, 2 runs: 25 s (1 atom, 18×18×18 k-mesh) and 89 s (7 atoms, 672 k-points) on 16 vCPUs (AMD EPYC).", "VASP, r²SCAN ΔSCF core-level binding energy from a ground state and a core-hole run, 2 runs: 32 min (27 atoms, 3×3×3 k-mesh) and 3.6 h (42 atoms, 32 k-points) on 16 vCPUs (AMD EPYC).", "Together these used 66 vCPU-hours.", "Its runs, timed or not, include those on its reference."]}}